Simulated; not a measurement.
{"formula": "PbIn2NpCl8", "space_group": "P2/m", "property": "Bader charges", "method": {"name": "r²SCAN+U (U = 1 eV on Np), with Bader's analysis of the density", "program": "our DFT code", "known_error": "In our tests on over 100 crystals, our DFT code's and VASP's mean charges of an element differed by 0.01 e in the median, and by about 0.3 e at most, in perchlorates, where our DFT code's match a calculation with all the electrons."}, "notes": ["Sites are numbered by element in the order of the structure's list, and are given only where an element's atoms differ by 0.05 e or more.", "A Bader charge is not an oxidation state: in a salt it's usually smaller, and in an alloy it also counts how the atoms share the space.", "Our own script averages the atoms' charges, and gives any maximum of the density on a bond between two like atoms of a non-metal or metalloid to those atoms.", "The values leave out spin–orbit coupling.", "The remaining notes are on the crystal's structure and ground state.", "The ground state's moments on neptunium are the spins alone, without the orbital moments that spin–orbit coupling brings. The real moments on neptunium, and their order, may be quite different, or they may vanish.", "r²SCAN+U can choose the wrong magnetic order, or give one to a crystal that really has none."], "caution": "The crystal's structure or ground state is in some doubt; see the notes after the results.", "structure": {"cell": {"a": 7.314, "b": 8.6, "c": 6.59, "beta": 94.27}, "sites": [["Pb", "1a", 0, 0, 0], ["In", "2l", 0.5, 0.2469, 0.5], ["Np", "1b", 0, 0.5, 0], ["Cl", "2m", 0.2497, 0, 0.3564], ["Cl", "2n", 0.1881, 0.5, 0.3429], ["Cl", "4o", 0.2116, 0.2727, 0.8743]], "relaxed_in": "r²SCAN+U (U = 1 eV on Np)", "starting_structure": "a calculated one from the Alexandria database"}, "values": {"mean_charges_e": {"Pb": 1.37, "In": 0.83, "Np": 2.34, "Cl": -0.67}, "charges_of_unlike_sites_e": {"Cl1": -0.72, "Cl2": -0.64, "Cl3": -0.66}, "mean_basin_volumes_Å3": {"Pb": 25.8, "In": 32.5, "Np": 18.6, "Cl": 34.8}}, "ground_state": {"method": "r²SCAN+U", "program": "our DFT code", "energy_above_hull_meV_per_atom": 134, "magnetic_order": "antiferromagnetic", "kind_of_order_is_decided_in_this_method": false}, "notes_on_the_results": {"notes": ["The basins leave out 6% of the cell, where the density is under 0.001 electrons per bohr³.", "The remaining notes are on the crystal's structure and ground state.", "The magnetic order is undecided, since the lowest states are too close to rank with confidence.", "The gap depends on the order: in r²SCAN+U and on the same k-points, another state, with a net moment of 3.0 μB per formula unit, has a gap that is 0.08 eV narrower."]}, "run_times": {"this_property": ["Our DFT code, r²SCAN+U single point with Bader charges (24 atoms, 45 k-points, spin-polarised): 85 s on 16 vCPUs (Intel Xeon)."]}}